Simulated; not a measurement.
{"formula": "C3H8CuN2O4", "space_group": "P2_1/c", "property": "band gap", "method": {"name": "HSE06, without phonons or spin–orbit coupling", "program": "dft", "known_error": "In our tests on nine magnetic oxides of copper, HSE06's gap was always wider than the measured one, by 1.4 eV on average."}, "notes": ["Excitations within a partly filled d shell can absorb light far below this gap.", "Coordinates of k are in the reciprocal axes of the conventional cell.", "The remaining notes are on the crystal's structure and ground state.", "r²SCAN+rVV10 can choose the wrong magnetic order, or give one to a crystal that really has none."], "structure": {"cell": {"a": 8.67, "b": 7.92, "c": 9.18, "beta": 105.26}, "sites": [["N", "4e", 0.1702, 0.1148, 0.1694], ["N", "4e", 0.2052, 0.6176, 0.3254], ["H", "4e", 0.1791, 0.7425, 0.3306], ["H", "4e", 0.1964, 0.5638, 0.4241], ["H", "4e", 0.332, 0.0938, 0.5585], ["H", "4e", 0.3365, 0.5706, 0.9295], ["H", "4e", 0.349, 0.7175, 0.639], ["H", "4e", 0.3995, 0.0384, 0.8312], ["H", "4e", 0.4533, 0.6655, 0.4042], ["H", "4e", 0.4828, 0.1494, 0.334], ["Cu", "4e", 0.0309, 0.5238, 0.1646], ["C", "4e", 0.2999, 0.5391, 0.0323], ["C", "4e", 0.3705, 0.5956, 0.3137], ["C", "4e", 0.3897, 0.6516, 0.1613], ["O", "4e", 0.0955, 0.522, 0.6862], ["O", "4e", 0.1329, 0.5621, 0.0042], ["O", "4e", 0.1556, 0.2404, 0.2464], ["O", "4e", 0.2534, 0.1147, 0.0795]], "relaxed_in": "r²SCAN+rVV10", "starting_structure": "a measured one from the Crystallography Open Database"}, "values": {"band_gap_eV": 4.05, "gap_type": "direct", "valence_top_at": "zone-boundary point k = (0.5, 0, −0.5)", "conduction_bottom_at": "zone-boundary point k = (0.5, 0, −0.5)", "least_direct_gap_eV": 4.05, "sizes_of_the_largest_moments_within_atomic_spheres_μB": {"Cu": 0.72}}, "ground_state": {"method": "r²SCAN+rVV10", "program": "dft", "energy_above_hull_meV_per_atom": 406, "band_gap_eV": 1.8, "magnetic_order": "antiferromagnetic"}, "run_times": {"this_property": ["HSE06 single point with band energies (72 atoms, 18 k-points, bands at 6 k-points, spin-polarised): 1.7 min on 32 vCPUs (AMD EPYC)."]}}